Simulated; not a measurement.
{"formula": "Ba2La2NiTe2O12", "space_group": "R-3", "property": "magnetic ground state among collinear orders", "method": {"name": "r²SCAN+U (U = 2.4 eV on Ni)", "program": "dft", "known_error": "On oxides and halides with a U in our tests, it told rightly whether a magnet has a net moment or is an antiferromagnet in 158 of 184, missed measured ordered moments by 0.3 μB on average, and gave an order to 10 of 11 that really have none. Its competing phases and elements may have used one too. Put on one zero, their energies agreed within 0.13 meV per atom in nine of ten, but about one magnetic run in fifty ended in another state."}, "notes": ["The moments are spins alone, and a site's is that within a sphere whose radius is about 0.4 of its atom's shortest bond.", "The values with spin–orbit coupling rest on a further run, with no atom moved and the spins started along c. All the others leave it out.", "In our tests on oxides of divalent Mn or Ni, the gap in r²SCAN with a U was mostly too narrow, by up to 1.8 eV.", "The nearest spins form triangles, whose three spins can't all be opposed. So a non-collinear order, which this search leaves out, may be lower."], "caution": "Some of these results are doubtful; see the notes after them.", "structure": {"cell": {"a": 5.701, "c": 27.695}, "sites": [["Ba", "6c", 0, 0, 0.1361], ["La", "6c", 0, 0, 0.2896], ["Ni", "3a", 0, 0, 0], ["Te", "6c", 0, 0, 0.4147], ["O", "18f", -0.0033, 0.4607, 0.8846], ["O", "18f", 0.027, 0.5727, 0.296]], "relaxed_in": "r²SCAN+U (U = 2.4 eV on Ni)", "starting_structure": "a calculated one from the Open Quantum Materials Database"}, "values": {"magnetic_order": "antiferromagnetic", "kind_of_order_is_decided_in_this_method": true, "net_moment_μB_per_formula_unit": 0.0, "site_moments_μB": {"Ni": [1.71, -1.71]}, "with_spin_orbit": {"sizes_of_spin_moments_μB": {"Ni": 1.71}}, "without_it_on_the_same_k_points": {"sizes_of_spin_moments_μB": {"Ni": 1.71}}, "list_of_orders": [{"order": "the ground state's order (spins opposed in 2/3 of the Ni–Ni pairs at 5.70 Å and 2/3 at 9.80 Å)", "energy_meV_per_magnetic_atom": -7.2}, {"order": "spins opposed in 2/3 of the Ni–Ni pairs at 5.70 Å and 1/3 at 9.80 Å", "energy_meV_per_magnetic_atom": -7.2}, {"order": "spins opposed in none of the Ni–Ni pairs at 5.70 Å and all at 9.80 Å", "energy_meV_per_magnetic_atom": 0.0}, {"order": "parallel spins", "energy_meV_per_magnetic_atom": 0}]}, "ground_state": {"method": "r²SCAN+U", "program": "dft", "energy_above_hull_meV_per_atom": 0}, "notes_on_the_results": {"notes": ["By their coarse meshes of k-points, the list's energies can be several meV off.", "Spins are opposed in 2/3 of the Ni–Ni pairs at 5.70 Å. The spins form alternating (012) layers, 4.7 Å apart.", "This is the lowest state found from five collinear starts. The list's distances and energies, per Ni, are from rougher runs with fewer k-points, on the structure relaxed from parallel spins. With the full k-points, and relaxed only where that promised a gain, this state lies 7.2 meV per Ni below parallel spins. Relaxing this order promised next to no gain, so its structure is the one to which the parallel start relaxed. The list leaves out the state without moments, which lies at +2376."]}}